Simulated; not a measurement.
{"formula": "Ca2MgTeO6", "space_group": "C2/m", "property": "refractive index and optical absorption", "method": {"name": "r²SCAN by independent particles, moved to HSE06's gap, without excitons, local fields, phonons or spin–orbit coupling", "program": "dft", "known_error": "In our tests on 54 crystals with direct gaps over 1.2 eV, it missed the refractive index measured below the gap by 3% on average, while Abbe numbers were about a quarter too high, and absorption near the edge was often only half the measured."}, "notes": ["If p, d or f levels of Te form a band edge, spin–orbit coupling mixes them, which can brighten a weak or forbidden transition, though not one that parity forbids, and can shrink the spread between polarisations.", "The remaining notes are on the crystal's structure and ground state.", "The gap in r²SCAN is typically 20 to 30% too narrow, by our tests."], "values": {"refractive_index_at_long_wavelengths": 1.83, "electronic_permittivity": 3.34, "refractive_index_at_589_nm": 1.85, "refractive_index_at_589_nm_by_polarisation": {"at 54° from a": 1.84, "along b": 1.84, "at 19° from c": 1.86}, "birefringence_at_long_wavelengths": 0.019, "birefringence_at_589_nm": 0.02, "abbe_number": 50, "onset_of_direct_absorption_at_1_per_μm_eV": 5.58, "onset_above_band_gap_eV": 0.55, "onset_of_direct_absorption_at_10_per_μm_eV": 5.98, "direct_absorption_at_589_nm_per_μm": 0, "efficiency_of_an_ideal_solar_cell_0.5_μm_thick_by_direct_absorption_percent": 0.0}, "structure": {"cell": {"a": 9.478, "b": 5.489, "c": 5.502, "beta": 125.11}, "sites": [["Ca", "4i", 0.249, 0, 0.7338], ["Mg", "2a", 0, 0, 0], ["Te", "2d", 0, 0.5, 0.5], ["O", "4i", 0.2618, 0, 0.1683], ["O", "8j", 0.0517, 0.2562, 0.3126]], "relaxed_in": "r²SCAN", "starting_structure": "a calculated one, made by putting other elements into a structure from the Materials Project or the Crystallography Open Database and relaxing it with the learned potential PET-OMat"}, "ground_state": {"method": "r²SCAN", "program": "dft", "energy_above_hull_meV_per_atom": 19, "magnetic_order": "none"}, "notes_on_the_results": {"notes": ["Every transition is moved up by 1.06 eV, which makes the least direct gap 5.16 eV, as in HSE06. The band gap in HSE06 is 5.02 eV, and without phonons nothing is absorbed between the two.", "The transition across r²SCAN's least direct gap, at Γ, is forbidden or nearly so: its Kane energy 2|p|²/m is under 0.01 eV. The first transition at that point whose mean Kane energy is 1 eV or more lies 0.38 eV higher.", "Direct absorption that is under 1 per μm, but can still matter in a thick piece, begins at the least direct gap of 5.16 eV.", "Some polarisation reaches 1 per μm at 5.47 eV, and at 5.74 eV all of them do, a spread of 0.27 eV. The first polarisation lies along b and the last along c, 90° apart.", "Up to 12 eV, the mean ε₂, smoothed by 0.1 eV, has peaks of 1.8 at 7.2 eV, 5.3 at 9.6 eV and 5.7 at 11.2 eV.", "The onsets share the error of HSE06's gap. In our tests on crystals other than halides to which it gave 4 to 6 eV, HSE06 missed 14 measured band gaps by 0.4 eV on average, nearly always too narrow, and 28 edges of absorption by as much, either way.", "The remaining notes are on the crystal's structure and ground state.", "The crystal lies 19 meV per atom above another structure of this formula, one from Alexandria in space group P2_1/c."]}, "run_times": {"this_property": ["HSE06 single point with band energies (10 atoms, 48 k-points, bands at 5 k-points): 16 s on 16 vCPUs (Intel Xeon).", "r²SCAN single point with independent-particle optics (10 atoms, 5×5×5 k-mesh, 79 bands, k·p interpolation between the k-points): 32 s on 4 vCPUs (AMD EPYC).", "r²SCAN single point with independent-particle optics (10 atoms, 5×5×5 k-mesh, 1 k-point for the optics, 27 empty bands): 11 s on 4 vCPUs (AMD EPYC).", "Together these used 7.1 vCPU-minutes."]}}